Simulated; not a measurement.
{"formula": "MgHg2CdTe4", "space_group": "I-42m", "property": "electronic permittivity and Born charges", "method": {"name": "HSE06 perturbation theory, with the ions held, on the structure from r²SCAN+rVV10", "program": "dft", "known_error": "In our tests of HSE06 on 19 crystals without moments, the electronic permittivity was typically 2% from the measured one, and at worst 35% too low."}, "notes": ["Those differ slightly, which adds to the error of any difference between the runs, and can by itself fail a check.", "The structure's stability wasn't tested in HSE06.", "The remaining notes are on the crystal's structure and ground state.", "The ground state's two gaps alone don't show whether spin–orbit coupling has inverted the bands.", "Without spin–orbit coupling, a narrow gap in r²SCAN+rVV10 of a compound of Sb, Te, Hg or Tl can be too wide as well as too narrow.", "With spin–orbit coupling a gap in r²SCAN+rVV10 is usually too narrow, unless the bands are inverted, so it needn't be nearer the real one than the gap without."], "caution": "Some of these results are doubtful; see the notes after them.", "structure": {"cell": {"a": 6.513, "c": 12.954}, "sites": [["Mg", "2a", 0, 0, 0], ["Hg", "4d", 0, 0.5, 0.25], ["Cd", "2b", 0, 0, 0.5], ["Te", "8i", 0.2475, 0.2475, 0.1231]], "relaxed_in": "r²SCAN+rVV10", "starting_structure": "a calculated one from the Alexandria database"}, "values": {"electronic_permittivity": null, "refractive_index": null, "principal_refractive_indices": null, "birefringence": null, "reflectance_below_the_gap": null, "electronic_polarisability_Å3_per_formula_unit": null, "electronic_permittivity_tensor": null, "born_charges_e": null}, "ground_state": {"method": "r²SCAN+rVV10", "program": "dft", "energy_above_hull_meV_per_atom": 11, "magnetic_order": "none"}, "notes_on_the_results": {"notes": ["The numbers that follow are only as calculated, and are too unsure to count as results. The response to a field didn't converge with the k-points of our usual mesh, and no finer one was run.", "Electronic permittivity ε∞, with the ions held: 7.67 in the plane of a and b and 7.44 along c, with a mean of 7.59. Well below the gap and above the vibrations, the mean gives a refractive index of 2.756, and the birefringence is 0.043, with the lower index for a field along c.", "Born charges in e, as means over directions: Mg +1.92, Hg +2.76, Cd +2.23, Te −2.42 (principal values −2.66, −2.41 and −2.18).", "Where the gap without exact exchange is narrow or closed, as it is here, HSE06's electronic permittivity can be far off.", "Spin–orbit coupling may invert the bands, and these values, which leave it out, could then be far off."]}, "run_times": {"this_property": ["HSE06 single point (8 atoms, 32 k-points): 27 s on 16 vCPUs (AMD EPYC).", "HSE06 DFPT permittivity and Born charges with their ground state (8 atoms, 32 k-points): 8.3 min on 32 vCPUs (AMD EPYC).", "r²SCAN DFPT permittivity and Born charges with their ground state (8 atoms, 32 k-points): 2.7 min on 4 vCPUs (AMD EPYC).", "r²SCAN DFPT permittivity and Born charges with their ground state (8 atoms, 147 k-points, further k-points of its own for the field's response): 44 s on 16 vCPUs (AMD EPYC).", "Together these used 4.9 vCPU-hours."]}}